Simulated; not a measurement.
{"formula": "BaLaCuSe3", "space_group": "Cmcm", "property": "refractive index and optical absorption", "method": {"name": "r²SCAN+rVV10 by independent particles, moved to HSE06's gap, without excitons, local fields, phonons or spin–orbit coupling", "program": "dft", "known_error": "In our tests on 54 crystals with direct gaps over 1.2 eV, it missed the refractive index measured below the gap by 3% on average, while Abbe numbers were about a quarter too high, and absorption near the edge was often only half the measured."}, "notes": ["r²SCAN+rVV10 misplaces the f levels of La, so the transitions from or to them are unreliable.", "The onsets share the error of HSE06's gap. In our tests on 80 compounds of Cu or Ag, HSE06 missed the measured gap by 0.35 eV on average, and was usually too narrow.", "Coordinates of k are in the reciprocal axes of the conventional cell.", "The remaining notes are on the crystal's structure and ground state.", "r²SCAN+rVV10 puts Cu's and Ag's filled d levels too high, so such a compound's gap is typically 0.6 to 1.1 eV too narrow, and can close."], "caution": "Some of these results are doubtful; see the notes after them.", "structure": {"cell": {"a": 4.277, "b": 13.887, "c": 11.127}, "sites": [["Ba", "4c", 0, 0.2545, 0.25], ["La", "4a", 0, 0, 0], ["Cu", "4c", 0, 0.5333, 0.25], ["Se", "4c", 0, 0.9312, 0.25], ["Se", "8f", 0, 0.3606, 0.5731]], "relaxed_in": "r²SCAN+rVV10", "starting_structure": "a calculated one from the Open Quantum Materials Database"}, "values": {"refractive_index_at_long_wavelengths": 2.54, "electronic_permittivity": 6.43, "refractive_index_at_589_nm": 2.75, "refractive_index_at_589_nm_by_polarisation": {"along a": 2.78, "along b": 2.69, "along c": 2.77}, "birefringence_at_long_wavelengths": 0.087, "birefringence_at_589_nm": 0.091, "abbe_number": null, "onset_of_direct_absorption_at_1_per_μm_eV": 2.47, "onset_above_band_gap_eV": 0.51, "onset_of_direct_absorption_at_10_per_μm_eV": 3.46, "direct_absorption_at_589_nm_per_μm": 0, "efficiency_of_an_ideal_solar_cell_0.5_μm_thick_by_direct_absorption_percent": 9.9}, "ground_state": {"method": "r²SCAN+rVV10", "program": "dft", "energy_above_hull_meV_per_atom": 0, "magnetic_order": "none"}, "notes_on_the_results": {"notes": ["Every transition is moved up by 0.58 eV, which makes the least direct gap 2.22 eV, as in HSE06. The band gap in HSE06 is 1.96 eV, and without phonons nothing is absorbed between the two.", "The transition across r²SCAN+rVV10's least direct gap, at the zone-boundary point k = (0, 1, 0), is weak: its Kane energy 2|p|²/m is 0.02 eV, as a mean over polarisations (0.06 along a, 0.00 along b and 0.00 along c). The first transition at that point whose mean Kane energy is 1 eV or more lies 1.17 eV higher.", "Some polarisation reaches 1 per μm at 2.40 eV, and at 2.73 eV all of them do, a spread of 0.34 eV. By axis, it is first reached at 2.63 eV along a, 2.40 eV along b and 2.73 eV along c.", "Up to 9 eV, the mean ε₂, smoothed, has peaks of 10 at 4.0 eV, 8.8 at 6.3 eV and 8.1 at 7.5 eV.", "The mean index rises by 0.2134 from 656 to 486 nm, for an Abbe number of 8.2, which doesn't count, since the crystal absorbs at or near those wavelengths.", "Sunlight (AM1.5G) offers 15.5 mA/cm² above the band gap of 1.96 eV, of which a film 500 nm thick on a mirror, with no reflection at its front, absorbs 6.6 by direct transitions. With only the radiative loss of a perfect absorber with that gap, a film's efficiency would be 9.9%.", "Spin–orbit coupling, which is left out, narrows the band gap by 0.05 eV, and may move the onsets by as much."]}, "run_times": {"this_property": ["HSE06 single point with band energies (12 atoms, 81 k-points, bands at 6 k-points): 51 s on 16 vCPUs (AMD EPYC).", "r²SCAN+rVV10 single point with independent-particle optics, 2 runs (12 atoms, 81 k-points): 39 s (1 k-point for the optics, 57 empty bands) and 11 min (94 empty bands) on 4 vCPUs (AMD EPYC).", "Together these used 61 vCPU-minutes."]}}